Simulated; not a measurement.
{"material": "amorphous Ga₀.₇La₀.₃O₁.₅ on Si", "family": "amorphous insulators on silicon, germanium and other cubic channels", "design": {"channel": "Si", "host": "Ga", "guest": "La", "share": 0.3, "nitrogen": 0}, "what": "band alignment of amorphous Ga₀.₇La₀.₃O₁.₅ and Si(001), as the mean of 10 stacks", "method": "A stack is periodic, with two abrupt interfaces on Si(001), and has no native oxide, interlayer, hydrogen or fixed charge. The insulator has just enough extra anions to take the electrons of the faces' cut bonds. The insulator was melted and quenched between the faces by the learned potential PET-MAD, with every mass set to 25 u, under restraints that keep the channel whole, its back bonds free of anions, the anions apart and the film unpolarised. Then r²SCAN relaxed it for up to about eight steps at one k-point, with the channel's inner planes held, and lined up the two sides by the potentials at their atoms. The insulator's edges are medians over 6 cells of the glass alone, which PET-MAD quenched and r²SCAN relaxed. They are from PBE0 with 1/ε∞ of exact exchange, in one snapshot of PET-MAD's zero-point and 300 K vibrations. The channel's edges are HSE06's at r²SCAN's lattice, with the valence edge raised as spin–orbit coupling raises r²SCAN's. The code is our DFT code, but for the channel's lattice and spin–orbit shift and the glass's ε∞, which are VASP's. The optical permittivity is from r²SCAN in VASP.", "check_against_measurements": {"summary": "This method failed its check, against internal photoemission from one group on 12 channels and photoemission from seven groups on silicon. Between channels, a change in the insulator's conduction edge over the channel's valence edge was 0.68 eV off (root mean square), where 0.5 was allowed and predicting no change gives 0.70. A change of insulator was 0.69 eV off for electrons, against 0.64, and 0.87 for holes, against 0.92. Without silica, both were about twice as far off as predicting no change. Against internal photoemission, the conduction edges of insulators other than silica lay 0.5 eV too low on silicon, on average, and 0.5 eV too high on germanium. Barriers for holes were 0.7 eV too high on average, and Al₂O₃'s and HfO₂'s on silicon 0.9 to 2.3 eV too high. Nine of the alloy channels weren't compared, SiGe among them. The channel's gap, which the barrier for electrons subtracts, is unchecked, as are the density, the permittivity and the bonds.", "properties": {}}, "caveats": ["The potential feels no long-range field, and it sets where the ions near the interface end up, and so the interface's dipole. Melting eight pairs again in r²SCAN moved their mean barriers by up to 0.7 eV, and the standard errors leave that out.", "A stack has a gap if r²SCAN gives it over 0.3 eV at its one k-point. The others are averaged in, and the mean is unsound if they are the majority.", "By our own rule, a cell is partly crystallised if its cations' strongest Bragg peak is over half a perfect crystal's. Glassy ones have 0.15 to 0.4 of it, and some lie between.", "The hybrid's gaps of these glasses can miss those of real films by about 2 eV either way. Silica's is 9.9 eV against a measured 8.9 (Afanas'ev and Stesmans, 2000)."], "percent_of_stacks_with_a_gap": 90.0, "channel_gap_ev": 1.117, "values": {"electron_barrier_ev": 0.481, "hole_barrier_ev": 3.467, "insulator_gap_ev": 5.065, "density_g_cm3": 5.318, "optical_permittivity": 3.57}, "standard_errors_of_sampling": {"electron_barrier_ev": 0.142, "hole_barrier_ev": 0.144, "insulator_gap_ev": 0.105, "density_g_cm3": 0.058, "optical_permittivity": 0.032}, "standard_deviation_between_stacks_ev": 0.413, "with_the_glass_edges_from": {"r2scan": {"electron_barrier_ev": -0.179, "hole_barrier_ev": 2.293}, "hse06": {"electron_barrier_ev": 0.155, "hole_barrier_ev": 3.003}, "dielectric_dependent_pbe0_at_rest": {"electron_barrier_ev": 0.575, "hole_barrier_ev": 3.589}}, "partly_crystallised_but_counted_with_the_rest": {"stacks": "0 of 10", "cells_of_the_glass": "0 of 6"}, "definitions": "The barrier for holes is the channel's valence edge less the insulator's, and that for electrons is the insulator's conduction edge less the channel's. By our own rule, the glass's valence edge passes over one filled level for every 20 anions, which in oxides usually puts it 0.2 to 0.7 eV under the highest, and with nitrogen can put it further. Its conduction edge passes over up to as many empty levels that are spread over fewer than ten atoms.", "run_times": ["r²SCAN and HSE06 on the channel's crystal in our DFT code (8 atoms): 26 s on 16 vCPUs (Intel Xeon).", "melt, quench and vibrations of the glass with PET-MAD, 6 runs (110 atoms): 2,266 to 2,457 s each on 4 vCPUs (AMD EPYC).", "r²SCAN relaxation of the glass in our DFT code, 6 runs (110 atoms): 172 to 294 s each on 16 vCPUs (AMD EPYC, Intel Xeon).", "levels of the glass in our DFT code, once with HSE06 and twice with dielectric-dependent PBE0, 6 runs (110 atoms): 344 to 837 s each on 16 vCPUs (AMD EPYC, Intel Xeon).", "melt and quench of the insulator on the channel with PET-MAD, 10 runs (229 atoms): 842 to 1,359 s each on 16 vCPUs (AMD EPYC).", "r²SCAN relaxation of the stack in our DFT code, 10 runs (229 atoms): 112 to 418 s each on 16 vCPUs (AMD EPYC, Intel Xeon)."]}